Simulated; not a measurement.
{"step": "RuO4* → RuO3* + O*", "covered_by": "H*, 20 in the cell, or 14.8 a nm²", "face": "Ru(10-15)", "about": "Part of a network of reactions for the thermal atomic layer deposition of Ru on itself. The slab was cut from the crystal at rev-vdW-DF2's lattice (a = 2.711, c = 4.276 Å), and is 7.2 Å thick, with its lowest 50% of atoms held. It has narrow (0001) terraces, between steps of both close-packed sorts. In rev-vdW-DF2's tests of this slab with Cl, CO and an adatom, a finer k-mesh than the energies' moved an energy of adsorption by up to 0.01 eV (0.6%), a wider cell (where the site was the same) by 0.01 eV (0.6%), and more held layers by 0.13 eV (7.0%), where the percentages are of those energies' mean size.", "method": "Plane-wave PAW DFT in our DFT code. rev-vdW-DF2 made the structures and vibrations, from starts that learned potentials proposed, and r²SCAN+rVV10, optB88-vdW and RPBE are single points on those structures. optB88-vdW is close kin to rev-vdW-DF2, so their agreement shows little. RPBE has no dispersion, so it binds large fragments too weakly, to the slab and to each other. A star marks what is adsorbed. Energies are electronic, with no zero-point energy unless they say so. PET-MAD ran with D3 dispersion. The slab is Ru80, with its lowest 40 atoms held, in a cell of 1.35 nm² by 22.5 Å, with a dipole correction. Its k-mesh is 2×2 shifted for structures and 3×3 for energies, which are extrapolated from a Gaussian smearing of 0.2 eV. Each energy had a search for lower electronic states. rev-vdW-DF2's also tested for a magnet, and the other methods have spin only where it found one. In a bond or a structure the slab's atoms are marked (s) and the layer's (l), and z is from the slab's highest atom under the layer alone. Atoms count as bonded within 1.22 times the sum of their covalent radii plus 0.1 Å, and hollows of different stacking aren't told apart. Wavenumbers are with the slab held still, so by the reduced mass the stretch of a bond to one of its atoms is too low, by up to about half where that atom is much the lighter. The layer is held still too, so the stretch of a heavy atom's bond to one of its light atoms can be several times too low. The layer's copies are spectators, and whatever the equation names is added to them. Every structure has that same count, which stay whole on the slab but are arranged anew, and its energy is taken against the layer alone, as its own search arranged it, which needn't be the lowest way. What is added can squeeze the spectators into the rest of a small cell, which can cost more than on a wide face at this coverage. Only a metal atom that is added, bare or in a complex, may bond to spectators, and not if one of its ligands is their like. Any other bond to one counts as another species, and so as another step. Whether such a layer would form, or last at a process's temperature, isn't tested here. Each reactant and product is at its lowest found, in a cell of its own with the whole layer. But RuO4* was sought by landing the free molecule, so a lower form may lie behind a barrier. A path may pass through such a form, and the values still count from the given one.", "the_layer_alone_in_rev-vdW-DF2": {"copies_by_their_bonds": {"H to 2 Ru": 12, "H to 3 Ru": 8}}, "search": "The learned potential PET-MAD began 18 scans and 40 guesses with the bonds half made, tried tops in 64 further arrangements of the spectators, and refined the lowest. DFT tried 3 of its lowest paths, and a lower one may exist. Moves between sites, of the spectators too, are taken to be faster than the step.", "known_errors": ["Against 15 barriers of small molecules on Ru, Rh, Ir and NiAl, derived from measurements (three are those of functionals that match molecular beams, one of them RPBE), the mean absolute error was 0.41 eV (46% of the mean size) in rev-vdW-DF2, 0.50 (55%) in r²SCAN+rVV10, 0.35 (39%) in optB88-vdW and 0.16 (18%) in RPBE. On average rev-vdW-DF2 put the 7 from the gas 0.56 eV (77%) too low, the 5 splittings on the surface 0.29 eV (31%) too low and the 3 recombinations 0.28 eV (22%) too high. In rev-vdW-DF2, 29 differences between them of over 0.2 eV (0.87 on average) were 58% off, and 86% had the right sign. So rev-vdW-DF2 missed our pass mark (0.2 eV and 25%, with differences under 50% off and 85% right in sign). RPBE met it. Trends between faces are barely tested. No measured case had a halogen, a precursor or a large ligand, or was on Mo or a silicide.", "In all 26 whole reactions that were checked against tabulated enthalpies (of metal halides, carbonyls and RuO₄), all four methods put the way from the gaseous precursor to the film too far uphill, by a mean 1.6 to 1.9 eV a molecule (47% to 57% of the mean size). Their spread doesn't show this error, and how it's shared among the steps is unknown.", "That check is of clean faces. Among spectators only two values were checked, water's binding among O on Ru and CO's barrier to burning among O on Rh (with 0.44 of a layer, against the measured 0.5), and the mean absolute error was 0.18 eV (20% of the mean size) in rev-vdW-DF2, 0.33 (37%) in r²SCAN+rVV10, 0.18 (21%) in optB88-vdW and 0.27 (30%) in RPBE. These are too few for a pass.", "A lower arrangement may exist. A fragment that is no step's reactant has seldom had such a start.", "Of 161 random states and tops on covered faces, a search twice as long from another seed found one lower by over 0.1 eV for 29 (18%), by 1.12 eV at most, and only a higher one for 25. It found one for 1 of the 2 that had none.", "In 14 random cases with no spin in the narrower cells, VASP's r²SCAN+rVV10 gave the saddles' heights over their two ends within 0.008 eV of this program's on average (1.0% of their mean size), and 0.04 eV at worst."], "outcome": "The top is a saddle that was converged on DFT's forces, with a negative curvature along its mode. DFT relaxations from its two sides gave the structures before and after it. Those could stop at 0.05 eV/Å, so either may be a shelf and no true minimum.", "top_above_the_reactants_eV": {"covered": {"rev-vdW-DF2": 0.32, "r²SCAN+rVV10": 0.42, "optB88-vdW": 0.32, "RPBE": 0.2, "range": "0.22 eV, 70% of their mean size (0.10 eV without RPBE)"}, "clean": {"rev-vdW-DF2": 0.1, "r²SCAN+rVV10": 0.1, "optB88-vdW": 0.1, "RPBE": 0.09}}, "top_above_the_free_molecule_eV": {"covered": {"rev-vdW-DF2": -4.22, "r²SCAN+rVV10": -4.98, "optB88-vdW": -4.07, "RPBE": -1.98, "range": "3.00 eV, 79% of their mean size (0.91 eV without RPBE)", "signs": "agree"}, "clean": {"rev-vdW-DF2": -6.46, "r²SCAN+rVV10": -7.26, "optB88-vdW": -6.45, "RPBE": -4.57}}, "rise_of_the_top_from_the_clean_face_eV": {"rev-vdW-DF2": 2.24, "r²SCAN+rVV10": 2.27, "optB88-vdW": 2.38, "RPBE": 2.59, "range": "0.35 eV, 15% of their mean size (0.14 eV without RPBE)", "signs": "agree"}, "entrance": "PET-MAD pressed the molecule through the layer onto the slab and lifted it off in several ways, and DFT relaxed only the highest point of the lowest one or two, with the height of its centre held and springs that keep its bonds from stretching far, which can raise it. A point whose layer then moved by over 0.8 Å is passed over, so the easiest way in may be lower. It lay 2.0 Å from the slab, and at -0.41 eV against the free molecule in rev-vdW-DF2. So no clear barrier over the gas was seen, but the potential may hide one further in. In rev-vdW-DF2 it takes 1.6 eV/Å to hold it there, so it's on a steep slope, and the top lies elsewhere.", "rates": {"about": "By transition-state theory, at kT/h over the highest in free energy of the top and the two sides, with no tunnelling, diffusion or count of equivalent paths. Where two fragments meet, a constant is per site, and is to be multiplied by both coverages. The adsorbate's atoms vibrate harmonically on a rigid slab, with imaginary modes and those under 50 cm⁻¹ raised to that, which understates the entropy of what is loosely bound. They leave out the layer's own vibrations and the entropy of its arrangements. The products apart have no energy here, so no rise to them is counted.", "°C": [200, 300, 400], "forward": {"rev-vdW-DF2_zero_point_change_to_the_top_eV": 0.0, "rev-vdW-DF2_prefactor_over_the_top_at_300_°C_per_s": "4.0e+12", "log10_rate_constant_per_s": {"rev-vdW-DF2": [9.2, 9.8, 10.2], "r²SCAN+rVV10": [8.2, 9.0, 9.5], "optB88-vdW": [9.2, 9.8, 10.2], "RPBE": [10.5, 10.8, 11.1], "range": [2.3, 1.8, 1.6], "range_without_RPBE": [1.0, 0.8, 0.7]}}, "from_the_gas": {"about": "Of an ideal gas that is trapped at every collision, and then either leaves or takes this step, on 15 sites a nm². It assumes a free way to where the path begins, which may be a ready hole in the layer, so the real chance may be orders of magnitude lower.", "collisions_per_site_and_s_at_10_Pa": [6300.0, 5700.0, 5300.0], "log10_chance_per_collision_if_the_way_in_is_free": {"rev-vdW-DF2": [0.0, 0.0, 0.0], "r²SCAN+rVV10": [0.0, 0.0, 0.0], "optB88-vdW": [0.0, 0.0, 0.0], "RPBE": [0.0, 0.0, 0.0], "range": [0.0, 0.0, 0.0], "range_without_RPBE": [0.0, 0.0, 0.0]}}}, "in_rev-vdW-DF2": {"apart": {"RuO4*": "Ru to 4 Ru; O to 2 Ru (×3); O to 3 Ru"}, "along_the_path": {"before": {"eV_against_the_top_on_the_structures_mesh": -0.31, "parting_Ru1–O5_Å": 2.08, "bonded": "Ru to 4 Ru; O to 2 Ru (×3); O to 3 Ru"}, "top": {"eV_against_the_top_on_the_structures_mesh": 0.0, "parting_Ru1–O5_Å": 2.88, "bonded": "Ru to 4 Ru; O to 2 Ru (×3); O to 3 Ru"}, "after": {"eV_against_the_top_on_the_structures_mesh": -0.87, "parting_Ru1–O5_Å": 3.47, "bonded": "Ru to 5 Ru; O to 2 Ru (×3); O to 3 Ru"}}, "at_the_top": {"bonds_to_the_slab_Å": {"Ru1–Ru(s)": [2.51, 2.69, 2.82, 2.97], "O2–Ru(s)": [2.01, 2.08], "O3–Ru(s)": [2.04, 2.12], "O4–Ru(s)": [2.05, 2.13, 2.2], "O5–Ru(s)": [1.91, 1.92]}, "own_bonds_Å": {"Ru1–O2": 1.89, "Ru1–O3": 1.92, "Ru1–O4": 2.22}, "bader_charge_e": -2.3, "bader_charges_e": {"Ru1": 0.98, "O2": -0.83, "O3": -0.83, "O4": -0.86, "O5": -0.77}, "work_function_eV": {"the_layer_alone": 5.52, "with_it": 5.57}, "wavenumbers_cm-1": "30i 140 166 186 243 289 306 350 401 435 441 461 529 556 565", "to_the_nearest_spectators_Å": ["O3–H(l) 2.49", "O3–H(l) 2.52", "O5–H(l) 2.59"], "structure_Å": "Ru1 0.00 0.00 0.94; O2 1.76 -0.51 1.41; O3 -1.48 -1.22 1.02; O4 -1.52 1.60 0.70; O5 1.77 2.23 1.36; Ru(s) 1.00 -0.55 -1.64; Ru(s) -1.38 0.58 -1.07; Ru(s) -1.04 -2.14 -0.84; Ru(s) 2.35 0.95 0.06; Ru(s) 2.57 -1.76 0.06; Ru(s) -3.22 -1.05 -0.02; Ru(s) -1.62 3.14 -0.86; Ru(s) -3.51 1.61 -0.04; Ru(s) 2.03 3.63 0.09; H(l) -3.63 -2.48 0.98; H(l) -1.25 -3.66 0.44; H(l) 0.21 3.44 -0.31"}}, "notes": ["Past the top further bonds part, to give RuO2* + 2 O*, so the path doesn't end at the equation's products."], "doubts": ["Some of these results are doubtful; see the notes after them."], "notes_on_the_results": {"doubts": ["On PET-MAD 26 of 112 starts of RuO4* on the clean face broke up, so it may split as it lands. Its state is only the lowest that stayed whole."]}, "run_times": ["a search for a fragment's layers with the learned potential PET-MAD (112 atoms): 1,544 s on 16 vCPUs (AMD EPYC).", "anneals by molecular dynamics, and relaxations with a learned potential, and not DFT (100 atoms): 58 s on one shared H100.", "relaxations with a learned potential, and not DFT (100 atoms): 1 s on one shared H100.", "rev-vdW-DF2 relaxation of a slab in our DFT code, 4 runs (100 atoms): 67 to 120 s each on 16 vCPUs (AMD EPYC).", "rev-vdW-DF2 single point on a slab in our DFT code, with a search for lower electronic states, 3 runs (100 to 105 atoms): 74 to 1,291 s each on 16 vCPUs (AMD EPYC, Intel Xeon).", "a search for a fragment's poses with the learned potential PET-MAD (85 atoms): 963 s on 16 vCPUs (AMD EPYC).", "a search for a step's saddles with the learned potential PET-MAD, 2 runs (85 to 105 atoms): 987 to 1,207 s each on 16 vCPUs (AMD EPYC).", "a search for a fragment's poses among spectators with the learned potential PET-MAD (105 atoms): 714 s on 16 vCPUs (Intel Xeon).", "rev-vdW-DF2 search for a saddle and its ends in our DFT code, with the learned potential PET-MAD choosing the steps (105 atoms): 7,917 s on 16 vCPUs (Intel Xeon).", "r²SCAN+rVV10 single point on a slab in our DFT code, with a search for lower electronic states, 2 runs (100 to 105 atoms): 202 to 487 s each on 16 vCPUs (AMD EPYC, Intel Xeon).", "optB88-vdW single point on a slab in our DFT code, with a search for lower electronic states, 2 runs (100 to 105 atoms): 64 to 65 s each on 16 vCPUs (AMD EPYC).", "RPBE single point on a slab in our DFT code, with a search for lower electronic states, 2 runs (100 to 105 atoms): 56 to 59 s each on 16 vCPUs (AMD EPYC).", "rev-vdW-DF2 force constants of an adsorbate by finite differences in our DFT code (105 atoms): 858 s on 16 vCPUs (Intel Xeon)."]}